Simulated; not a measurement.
{"material": "amorphous SiO₂/largely crystalline HfO₂ with an oxide layer of 50% Ba and 50% W", "family": "dipole layers between amorphous silica and largely crystalline hafnia", "design": {"dopant": "Ba", "codopant": "W", "share": 50}, "added_cations_1e14_per_cm2": {"Ba": 3.63, "W": 3.63}, "method": "Learned potentials made this structure. NEP89 quenched the two films, and PET-MAD relaxed them, and then, with every mass set to 25 u, melted the middle of the stack at 5000 K, held it at 3200 K for 4.5 ps, cooled it to 1400 K in 9 ps and then to 100 K, and relaxed it. r²SCAN at 500 eV (PAW, Γ point, dipole correction) then relaxed it for up to 12 steps, towards 0.12 eV/Å. Atoms tagged 0 stayed where the potentials put them, and those tagged 2 moved as one body. The undoped stacks' and crystalline oxides' values were calculated beforehand in the DFT code, with the same PAW files. A threshold shift is the vacuum step of a blank, which is the same stack with a layer of HfO₂, less this stack's.", "check_against_measurements": "This method missed its check: for six elements, differences between mean shifts were 0.32 V off, where 0.25 was allowed and predicting no change gives 0.44. That supports a large change's direction, and not its size. The other quantities are unchecked. No measured shift was compared for Ba. No measured shift was compared for W.", "limits": "There is no silicon channel, gate metal or fixed charge, and the layer was put at the interface by hand. The potentials have no explicit long-range electrostatics. PET-MAD's energies favour large dipoles more than r²SCAN's do, so it probably exaggerates differences between layers. The slab's free faces can set its gap. The melt's height is fixed by an assumed volume for each oxide, which the added thickness mostly repeats.", "note": "This is one small glass. Its step scatters from glass to glass by 0.6 to 1.2 V, depending on the layer, so only the mean of many is a prediction. A state's shares are as the DFT code divides it among the atoms, and another division would give other shares.", "zero_of_the_shifts": "The blank only adds HfO₂ to HfO₂, which should shift nothing, yet its vacuum step lies 0.26 ± 0.05 V from that of the stack with no layer, for an unknown cause. So the zero of these shifts is unsure by about that much, and those from the blank were mostly more negative than the measured ones.", "threshold_shift_of_all_cells_V": {"mean": -0.804, "standard_error": 0.086, "cells": 128, "mean_from_the_stack_with_no_layer": -0.54}, "r2SCAN": {"vacuum_step_hafnia_less_silica_eV": -0.756, "slab_gap_eV": 2.844, "highest_filled_state_shares": {"Si": 0.0, "O": 0.95, "Hf": 0.05, "W": 0.0, "Ba": 0.0}, "lowest_empty_state_shares": {"Si": 0.01, "O": 0.4, "Hf": 0.02, "W": 0.56, "Ba": 0.01}, "threshold_shift_V": -0.752, "largest_force_left_eV_per_angstrom": 0.071, "dopants": {"Ba": {"effective_coordination_number": 6.36, "oxygen_bond_angstrom": 2.731, "share_of_its_oxygens_on_Si": 0.23, "share_of_its_oxygens_on_Hf": 0.65}, "W": {"effective_coordination_number": 4.52, "oxygen_bond_angstrom": 1.833, "share_of_its_oxygens_on_Si": 0.26, "share_of_its_oxygens_on_Hf": 0.47}}, "Si_O_Si_bridges": 44, "oxygens_on_one_Si": 8, "O_O_bonds": 0}, "structure_from_the_learned_potentials": {"cell_angstrom": [10.5, 10.5, 31.0], "elements": "Si O O O O O O Si O Si O O Si O Si Si O O O O O O O Si O Si Si Si O Si O O Si O Si O O O Si Si O O O O O O Si Si O O O O O O Si Si O O O O O Si Si O O O O Si O Si O Si O Hf Hf O Hf Hf Hf O O Hf Hf O O Hf Hf O Hf O O O O O O O Hf O Hf Hf O O O Hf O O O O O O Hf O O Hf O O O Hf O O O Hf O O O Hf O Hf O O O O O O O Hf Hf O Hf Hf O O O O O W O Ba O O O O Ba O Ba O O O O W W O O Ba O W O O", "tags": "000101010101000101100110101010011100000101101001111000110010110010111110122221212221221211212122211112212211221111111222222112211121212112212111111111111111111111111111", "positions_angstrom": [[4.192, 7.309, 6.62], [10.113, 2.678, 7.296], [5.676, 0.878, 5.498], [4.836, 10.301, 17.672], [7.445, 2.252, 7.004], [2.214, 8.386, 16.093], [2.158, 2.069, 6.775], [2.108, 9.348, 14.804], [2.629, 6.923, 6.393], [0.457, 0.987, 11.954], [1.363, 6.406, 8.721], [2.337, 5.354, 11.003], [7.486, 5.762, 8.955], [6.693, 7.176, 8.842], [5.198, 10.013, 6.317], [8.402, 0.318, 10.113], [8.448, 8.192, 6.754], [7.703, 5.272, 10.46], [8.527, 6.288, 12.758], [10.499, 6.681, 6.353], [5.989, 3.708, 5.63], [3.758, 3.263, 10.393], [1.508, 7.793, 10.948], [3.377, 1.341, 7.57], [9.573, 0.487, 11.208], [1.363, 6.176, 7.093], [8.529, 7.88, 12.977], [5.959, 2.256, 6.38], [1.831, 8.267, 13.599], [1.162, 3.162, 7.456], [6.44, 9.789, 7.338], [10.257, 5.87, 10.786], [1.22, 6.316, 10.325], [6.967, 0.304, 10.919], [8.837, 1.728, 7.601], [5.156, 6.067, 6.261], [8.263, 9.516, 9.157], [6.666, 4.734, 8.001], [5.213, 7.354, 9.458], [4.641, 3.582, 13.672], [4.788, 8.552, 5.714], [4.522, 4.588, 12.408], [4.737, 5.944, 10.164], [4.737, 2.256, 7.48], [1.391, 10.176, 12.009], [1.644, 3.34, 9.012], [6.424, 5.077, 6.406], [1.027, 8.624, 12.231], [7.34, 8.518, 12.084], [10.438, 1.528, 13.376], [3.335, 3.931, 14.615], [8.926, 6.031, 8.271], [8.643, 1.626, 9.208], [3.774, 10.405, 6.986], [4.656, 0.526, 13.867], [6.184, 9.471, 11.521], [4.245, 7.67, 8.218], [7.83, 5.786, 5.906], [5.263, 8.617, 10.5], [1.404, 4.589, 6.77], [4.39, 1.997, 13.23], [8.957, 5.248, 11.546], [8.938, 6.659, 6.761], [8.978, 0.225, 6.989], [9.944, 8.463, 12.47], [2.813, 1.052, 9.068], [7.483, 1.528, 17.869], [2.446, 2.369, 10.0], [1.437, 2.037, 11.211], [3.853, 4.808, 10.95], [5.299, 10.091, 12.724], [8.029, 9.513, 7.546], [8.075, 6.459, 21.286], [9.564, 1.398, 25.075], [4.317, 9.231, 23.974], [0.818, 7.792, 25.498], [6.066, 1.396, 25.076], [0.566, 7.374, 16.69], [9.564, 6.647, 25.074], [0.417, 6.421, 20.919], [2.566, 8.115, 23.682], [7.814, 9.234, 23.977], [2.566, 6.644, 25.071], [4.351, 4.53, 21.794], [0.812, 5.352, 25.441], [0.816, 3.981, 23.972], [7.687, 2.679, 20.127], [7.81, 5.354, 25.448], [1.093, 8.187, 20.226], [0.789, 9.356, 21.894], [7.817, 2.546, 25.501], [2.25, 9.743, 19.664], [6.066, 2.867, 23.686], [10.211, 0.955, 17.112], [7.817, 7.795, 25.502], [4.315, 7.792, 25.5], [7.814, 3.984, 23.975], [9.139, 6.472, 16.235], [8.806, 10.331, 18.175], [6.182, 0.195, 21.324], [5.809, 7.15, 20.344], [2.566, 2.864, 23.68], [4.314, 2.543, 25.5], [6.145, 5.418, 21.284], [7.811, 0.105, 25.45], [9.554, 0.145, 23.49], [0.717, 1.33, 21.342], [2.876, 3.043, 17.541], [0.818, 2.543, 25.499], [2.561, 0.14, 23.489], [9.566, 5.073, 21.346], [5.771, 1.852, 20.233], [2.976, 4.607, 19.573], [2.506, 0.335, 21.284], [0.852, 4.127, 21.841], [8.85, 2.272, 15.302], [6.424, 7.031, 16.099], [0.816, 9.231, 23.973], [9.564, 8.119, 23.686], [6.061, 0.144, 23.49], [0.812, 0.102, 25.443], [4.316, 3.982, 23.973], [2.562, 5.39, 23.488], [4.359, 9.918, 21.747], [7.878, 1.396, 21.684], [6.066, 6.644, 25.074], [6.06, 5.393, 23.488], [2.45, 5.409, 21.304], [7.772, 9.311, 21.876], [9.162, 4.044, 19.664], [4.316, 0.101, 25.445], [7.366, 9.822, 16.674], [6.067, 8.117, 23.686], [1.23, 7.285, 18.427], [9.553, 5.394, 23.489], [4.338, 3.138, 19.287], [9.604, 0.216, 21.375], [9.565, 2.868, 23.686], [2.566, 1.395, 25.073], [7.614, 8.072, 20.188], [4.315, 5.35, 25.444], [9.74, 8.859, 16.957], [7.68, 4.011, 21.809], [3.167, 1.897, 20.239], [1.362, 5.412, 16.359], [5.994, 0.838, 16.933], [9.594, 9.174, 19.822], [4.059, 7.842, 18.466], [7.787, 7.695, 18.225], [1.118, 2.825, 15.654], [9.194, 1.257, 19.606], [8.286, 8.344, 14.505], [7.717, 2.217, 12.974], [4.114, 5.346, 16.871], [7.131, 4.444, 16.567], [6.916, 9.908, 19.568], [9.168, 3.809, 12.1], [6.166, 4.264, 19.563], [0.873, 10.362, 15.007], [10.483, 1.542, 15.374], [2.797, 4.347, 16.317], [5.762, 0.8, 15.066], [3.425, 10.263, 14.539], [0.811, 2.67, 19.112], [5.259, 2.454, 17.358], [7.935, 7.884, 16.347], [2.828, 7.26, 20.776], [6.03, 3.724, 14.409]]}, "structure_after_r2SCAN": {"cell_angstrom": [10.5, 10.5, 31.0], "elements": "Si O O O O O O Si O Si O O Si O Si Si O O O O O O O Si O Si Si Si O Si O O Si O Si O O O Si Si O O O O O O Si Si O O O O O O Si Si O O O O O Si Si O O O O Si O Si O Si O Hf Hf O Hf Hf Hf O O Hf Hf O O Hf Hf O Hf O O O O O O O Hf O Hf Hf O O O Hf O O O O O O Hf O O Hf O O O Hf O O O Hf O O O Hf O Hf O O O O O O O Hf Hf O Hf Hf O O O O O W O Ba O O O O Ba O Ba O O O O W W O O Ba O W O O", "tags": "000101010101000101100110101010011100000101101001111000110010110010111110122221212221221211212122211112212211221111111222222112211121212112212111111111111111111111111111", "positions_angstrom": [[4.192, 7.309, 6.62], [10.113, 2.678, 7.296], [5.676, 0.878, 5.498], [4.945, 9.93, 17.683], [7.445, 2.252, 7.004], [2.325, 8.166, 16.041], [2.158, 2.069, 6.775], [2.209, 9.176, 14.792], [2.629, 6.923, 6.393], [0.501, 0.939, 11.969], [1.363, 6.406, 8.721], [2.377, 5.32, 11.012], [7.486, 5.762, 8.955], [6.693, 7.176, 8.842], [5.198, 10.013, 6.317], [8.431, 0.312, 10.12], [8.448, 8.192, 6.754], [7.715, 5.256, 10.446], [8.623, 6.158, 12.735], [10.499, 6.681, 6.353], [5.989, 3.708, 5.63], [3.78, 3.246, 10.368], [1.5, 7.738, 10.921], [3.377, 1.341, 7.57], [9.626, 0.46, 11.19], [1.363, 6.176, 7.093], [8.597, 7.744, 12.963], [5.959, 2.256, 6.38], [1.962, 8.163, 13.529], [1.162, 3.162, 7.456], [6.44, 9.789, 7.338], [10.296, 5.736, 10.757], [1.24, 6.252, 10.323], [7.022, 0.245, 10.971], [8.837, 1.728, 7.601], [5.156, 6.067, 6.261], [8.263, 9.516, 9.157], [6.666, 4.734, 8.001], [5.213, 7.354, 9.458], [4.749, 3.436, 13.683], [4.788, 8.552, 5.714], [4.539, 4.467, 12.439], [4.76, 5.938, 10.194], [4.737, 2.256, 7.48], [1.422, 10.118, 11.985], [1.644, 3.34, 9.012], [6.424, 5.077, 6.406], [1.083, 8.563, 12.225], [7.439, 8.397, 12.032], [10.492, 1.415, 13.42], [3.453, 3.652, 14.672], [8.926, 6.031, 8.271], [8.643, 1.626, 9.208], [3.774, 10.405, 6.986], [4.777, 0.365, 13.923], [6.271, 9.377, 11.541], [4.245, 7.67, 8.218], [7.83, 5.786, 5.906], [5.295, 8.607, 10.504], [1.404, 4.589, 6.77], [4.584, 1.832, 13.243], [8.984, 5.125, 11.501], [8.938, 6.659, 6.761], [8.978, 0.225, 6.989], [10.012, 8.386, 12.533], [2.813, 1.052, 9.068], [7.635, 1.088, 18.025], [2.452, 2.367, 10.004], [1.471, 2.011, 11.232], [3.894, 4.774, 10.978], [5.418, 9.906, 12.801], [8.029, 9.513, 7.546], [8.302, 5.922, 21.27], [9.769, 0.819, 25.116], [4.521, 8.652, 24.015], [1.022, 7.213, 25.539], [6.27, 0.817, 25.116], [0.758, 7.06, 16.652], [9.769, 6.068, 25.115], [0.626, 5.826, 20.847], [2.771, 7.535, 23.722], [8.019, 8.655, 24.018], [2.77, 6.065, 25.112], [4.56, 3.954, 21.788], [1.017, 4.772, 25.481], [1.02, 3.401, 24.013], [7.885, 2.124, 20.151], [8.015, 4.775, 25.488], [1.258, 7.643, 20.262], [0.972, 8.785, 21.933], [8.021, 1.967, 25.542], [2.444, 9.199, 19.713], [6.27, 2.287, 23.726], [10.29, 0.609, 17.134], [8.021, 7.216, 25.542], [4.519, 7.213, 25.541], [8.018, 3.405, 24.016], [9.323, 6.16, 16.113], [8.952, 9.874, 18.233], [6.383, -0.332, 21.384], [6.02, 6.616, 20.382], [2.77, 2.285, 23.721], [4.518, 1.964, 25.54], [6.367, 4.881, 21.327], [8.015, -0.474, 25.49], [9.758, -0.434, 23.531], [0.928, 0.772, 21.408], [3.065, 2.654, 17.55], [1.022, 1.963, 25.54], [2.765, -0.439, 23.53], [9.767, 4.515, 21.38], [5.95, 1.357, 20.363], [3.125, 4.086, 19.626], [2.714, -0.211, 21.323], [1.05, 3.578, 21.886], [8.894, 2.019, 15.407], [6.594, 6.65, 16.064], [1.02, 8.651, 24.014], [9.769, 7.54, 23.727], [6.265, -0.436, 23.53], [1.017, -0.478, 25.483], [4.52, 3.402, 24.013], [2.766, 4.811, 23.529], [4.563, 9.368, 21.777], [8.09, 0.848, 21.723], [6.27, 6.065, 25.115], [6.264, 4.814, 23.529], [2.631, 4.879, 21.354], [7.964, 8.75, 21.906], [9.357, 3.496, 19.7], [4.52, -0.478, 25.486], [7.482, 9.455, 16.725], [6.271, 7.538, 23.727], [1.397, 6.924, 18.388], [9.758, 4.815, 23.53], [4.537, 2.654, 19.404], [9.812, -0.332, 21.425], [9.77, 2.289, 23.727], [2.77, 0.816, 25.113], [7.813, 7.542, 20.202], [4.52, 4.771, 25.485], [9.885, 8.5, 16.945], [7.89, 3.47, 21.854], [3.358, 1.339, 20.249], [1.559, 5.112, 16.412], [6.153, 0.443, 17.006], [9.774, 8.65, 19.846], [4.26, 7.474, 18.585], [7.962, 7.261, 18.196], [1.18, 2.56, 15.769], [9.427, 0.727, 19.668], [8.32, 8.145, 14.504], [7.807, 2.049, 13.069], [4.308, 4.998, 16.963], [7.243, 4.1, 16.688], [7.088, 9.391, 19.607], [9.14, 3.653, 11.987], [6.386, 3.756, 19.604], [0.938, 10.149, 14.98], [10.542, 1.294, 15.442], [2.978, 4.02, 16.406], [5.881, 0.569, 15.139], [3.498, 10.144, 14.557], [1.032, 2.151, 19.166], [5.449, 2.059, 17.484], [8.092, 7.513, 16.311], [2.999, 6.734, 20.823], [6.139, 3.61, 14.413]]}, "run_times": ["melt and quench of 2 cells with the learned potential PET-MAD, 64 runs (168 atoms): 2,217 to 6,016 s each on 4 vCPUs (AMD EPYC, Intel Xeon).", "r²SCAN relaxation, 128 runs (168 atoms): 144 to 1,282 s each on 16 vCPUs (AMD EPYC, Intel Xeon).", "HSE06 single point, 4 runs (168 atoms): 447 to 1,241 s each on 16 vCPUs (AMD EPYC, Intel Xeon)."]}